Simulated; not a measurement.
{"material": "amorphous SiO₂/largely crystalline HfO₂ with an oxide layer of 75% Al and 25% Zr", "family": "dipole layers between amorphous silica and largely crystalline hafnia", "design": {"dopant": "Al", "codopant": "Zr", "share": 25}, "added_cations_1e14_per_cm2": {"Al": 5.44, "Zr": 1.81}, "method": "Learned potentials made this structure. NEP89 quenched the two films, and PET-MAD relaxed them, and then, with every mass set to 25 u, melted the middle of the stack at 5000 K, held it at 3200 K for 4.5 ps, cooled it to 1400 K in 9 ps and then to 100 K, and relaxed it. r²SCAN at 500 eV (PAW, Γ point, dipole correction) then relaxed it for up to 12 steps, towards 0.12 eV/Å. Atoms tagged 0 stayed where the potentials put them, and those tagged 2 moved as one body. The undoped stacks' and crystalline oxides' values were calculated beforehand in the DFT code, with the same PAW files. A threshold shift is the vacuum step of a blank, which is the same stack with a layer of HfO₂, less this stack's.", "check_against_measurements": "This method missed its check: for six elements, differences between mean shifts were 0.32 V off, where 0.25 was allowed and predicting no change gives 0.44. That supports a large change's direction, and not its size. The other quantities are unchecked. Measured with Al alone, in other stacks: +40 mV for each 10¹⁴/cm² (Suarez-Segovia et al., IEEE Electron Device Letters), and +0.12 V for 0.56 nm of its oxide (Zheng et al., IEEE Transactions on Electron Devices, 2022). No measured shift was compared for Zr.", "limits": "There is no silicon channel, gate metal or fixed charge, and the layer was put at the interface by hand. The potentials have no explicit long-range electrostatics. PET-MAD's energies favour large dipoles more than r²SCAN's do, so it probably exaggerates differences between layers. The slab's free faces can set its gap. The melt's height is fixed by an assumed volume for each oxide, which the added thickness mostly repeats.", "note": "This is one small glass. Its step scatters from glass to glass by 0.6 to 1.2 V, depending on the layer, so only the mean of many is a prediction. A state's shares are as the DFT code divides it among the atoms, and another division would give other shares.", "zero_of_the_shifts": "The blank only adds HfO₂ to HfO₂, which should shift nothing, yet its vacuum step lies 0.26 ± 0.05 V from that of the stack with no layer, for an unknown cause. So the zero of these shifts is unsure by about that much, and those from the blank were mostly more negative than the measured ones.", "threshold_shift_of_all_cells_V": {"mean": 0.137, "standard_error": 0.077, "cells": 126, "mean_from_the_stack_with_no_layer": 0.397}, "r2SCAN": {"vacuum_step_hafnia_less_silica_eV": -2.307, "slab_gap_eV": 4.183, "highest_filled_state_shares": {"O": 0.96, "Si": 0.03, "Hf": 0.0, "Al": 0.0, "Zr": 0.0}, "lowest_empty_state_shares": {"O": 0.42, "Si": 0.0, "Hf": 0.41, "Al": 0.01, "Zr": 0.16}, "threshold_shift_V": 1.017, "largest_force_left_eV_per_angstrom": 0.035, "dopants": {"Al": {"effective_coordination_number": 3.91, "oxygen_bond_angstrom": 1.76, "share_of_its_oxygens_on_Si": 0.24, "share_of_its_oxygens_on_Hf": 0.53}, "Zr": {"effective_coordination_number": 6.05, "oxygen_bond_angstrom": 2.122, "share_of_its_oxygens_on_Si": 0.08, "share_of_its_oxygens_on_Hf": 0.77}}, "Si_O_Si_bridges": 45, "oxygens_on_one_Si": 6, "O_O_bonds": 0}, "structure_from_the_learned_potentials": {"cell_angstrom": [10.5, 10.5, 29.0], "elements": "O O O Si O Si Si Si Si O O O Si O O Si O O Si O Si O O Si O Si O Si O Si O O O O O Si O O Si O Si O O O O O O Si O O O O O O O Si O Si Si Si Si O Si O O O O O Si O O O O Hf O Hf Hf O O O O O O O O O Hf Hf O O O Hf O Hf O O O O Hf O Hf O O O Hf O Hf Hf O O O O Hf Hf Hf O Hf Hf O Hf O O O Hf Hf Hf O O O Hf O Hf O O O O O O O O Hf O O O O Al O O O O Al O Zr O Zr O O O Al O Al O Al O Al", "tags": "101001111001011111000011000010001111110101010010000100011110101101010100221221221222211121211122222122112111212212211112111122121221112121111222111111111111111111111", "positions_angstrom": [[2.692, 5.656, 10.506], [8.64, 5.703, 7.736], [2.202, 9.814, 9.404], [5.654, 4.928, 6.927], [6.681, 10.021, 9.036], [5.334, 0.332, 8.76], [10.329, 8.068, 12.588], [2.312, 6.321, 11.965], [1.655, 4.851, 9.522], [6.353, 4.644, 8.373], [8.553, 8.902, 7.618], [1.546, 2.914, 14.971], [1.719, 0.686, 8.717], [8.572, 4.68, 12.864], [6.814, 6.11, 11.554], [9.491, 0.245, 11.677], [4.534, 0.851, 10.085], [2.557, 1.825, 11.749], [2.967, 1.622, 6.148], [2.766, 3.223, 5.837], [8.082, 9.222, 9.116], [2.188, 3.916, 8.206], [7.781, 7.871, 9.939], [1.133, 2.348, 11.098], [8.873, 7.211, 5.589], [7.969, 4.474, 8.583], [9.904, 9.843, 5.577], [2.728, 4.519, 6.791], [10.321, 1.68, 11.752], [0.227, 0.651, 6.118], [0.451, 7.987, 6.959], [4.494, 1.259, 5.655], [6.28, 3.663, 11.923], [8.981, 10.199, 10.178], [8.232, 4.377, 10.177], [3.401, 8.821, 8.884], [1.146, 1.773, 9.64], [6.048, 8.483, 11.996], [8.563, 2.838, 6.195], [6.907, 9.988, 17.965], [8.208, 5.837, 6.166], [5.028, 1.478, 12.567], [2.876, 1.287, 7.742], [8.374, 0.48, 12.83], [8.455, 3.114, 7.809], [5.592, 3.574, 6.061], [0.899, 7.15, 11.771], [9.53, 8.482, 6.405], [0.432, 0.506, 7.734], [6.58, 5.996, 6.118], [1.726, 0.815, 5.456], [4.274, 8.259, 10.104], [4.114, 5.325, 7.052], [0.811, 6.047, 8.745], [7.326, 1.817, 5.78], [7.352, 7.612, 11.493], [3.566, 7.284, 12.395], [3.911, 0.89, 11.592], [4.434, 8.458, 11.698], [1.43, 6.865, 7.493], [5.64, 2.843, 13.163], [1.761, 5.754, 6.342], [7.529, 4.67, 11.648], [0.942, 3.923, 10.688], [8.563, 4.352, 5.51], [3.709, 9.862, 12.115], [5.712, 1.647, 7.894], [4.412, 9.714, 7.986], [5.797, 2.002, 6.323], [8.724, 7.779, 12.361], [2.737, 7.598, 8.123], [9.898, 2.016, 5.814], [8.238, 3.038, 21.73], [9.712, 10.037, 23.115], [6.868, 8.276, 19.886], [9.714, 3.037, 23.115], [1.875, 8.287, 22.012], [7.094, 3.063, 17.929], [0.508, 4.785, 23.483], [2.988, 6.537, 21.727], [9.419, 2.718, 14.565], [5.709, 6.539, 21.534], [8.567, 1.288, 23.544], [3.316, 4.787, 23.542], [8.236, 6.54, 21.731], [9.876, 2.44, 17.363], [5.626, 3.07, 19.385], [2.898, 8.249, 18.229], [0.507, 8.288, 23.486], [8.048, 4.876, 15.931], [5.708, 10.037, 21.534], [5.502, 9.986, 19.441], [4.014, 6.601, 17.895], [0.167, 6.437, 19.417], [0.461, 3.036, 21.527], [5.756, 1.287, 23.49], [2.99, 3.037, 21.727], [8.567, 8.289, 23.544], [4.462, 3.036, 23.117], [4.427, 1.35, 19.669], [7.125, 1.288, 22.019], [3.314, 1.288, 23.54], [4.047, 9.944, 17.976], [0.171, 7.879, 14.157], [7.126, 4.788, 22.017], [9.579, 8.277, 19.618], [5.452, 6.53, 19.437], [0.202, 10.064, 19.456], [0.459, 10.036, 21.528], [6.841, 4.822, 19.83], [0.459, 6.538, 21.528], [8.568, 4.79, 23.543], [3.518, 2.892, 15.634], [7.123, 8.288, 22.02], [1.877, 4.785, 22.012], [4.341, 4.708, 19.52], [2.866, 4.862, 18.117], [3.004, 1.264, 18.306], [1.439, 6.468, 17.823], [4.459, 10.037, 23.118], [1.598, 8.276, 19.804], [1.831, 3.008, 17.988], [1.583, 4.832, 19.83], [8.005, 4.957, 17.846], [1.876, 1.288, 22.011], [9.712, 6.538, 23.115], [1.622, 1.26, 19.892], [5.756, 4.786, 23.488], [9.555, 1.307, 19.624], [4.459, 6.536, 23.118], [5.711, 3.036, 21.533], [8.123, 8.285, 18.189], [9.415, 6.594, 17.743], [4.297, 2.962, 17.557], [3.314, 8.287, 23.54], [1.56, 10.219, 17.93], [0.507, 1.288, 23.483], [6.835, 6.641, 17.918], [4.348, 8.253, 19.751], [6.89, 1.295, 19.83], [0.276, 2.958, 19.306], [2.987, 10.037, 21.728], [8.236, 10.038, 21.731], [5.755, 8.287, 23.493], [8.133, 0.724, 15.808], [1.809, 10.169, 16.118], [2.114, 5.256, 13.142], [6.75, 2.515, 14.251], [2.814, 4.782, 16.015], [4.428, 3.482, 14.041], [0.098, 2.183, 15.729], [9.429, 10.051, 17.805], [0.154, 7.156, 15.986], [9.582, 4.615, 19.231], [8.117, 1.273, 18.073], [0.32, 0.367, 15.496], [2.979, 0.979, 16.117], [1.888, 8.421, 16.214], [9.334, 10.022, 15.998], [0.037, 5.279, 15.11], [8.958, 4.437, 14.529], [8.962, 8.337, 16.085], [8.128, 1.523, 14.213], [0.06, 9.617, 12.173], [1.622, 4.673, 14.647]]}, "structure_after_r2SCAN": {"cell_angstrom": [10.5, 10.5, 29.0], "elements": "O O O Si O Si Si Si Si O O O Si O O Si O O Si O Si O O Si O Si O Si O Si O O O O O Si O O Si O Si O O O O O O Si O O O O O O O Si O Si Si Si Si O Si O O O O O Si O O O O Hf O Hf Hf O O O O O O O O O Hf Hf O O O Hf O Hf O O O O Hf O Hf O O O Hf O Hf Hf O O O O Hf Hf Hf O Hf Hf O Hf O O O Hf Hf Hf O O O Hf O Hf O O O O O O O O Hf O O O O Al O O O O Al O Zr O Zr O O O Al O Al O Al O Al", "tags": "101001111001011111000011000010001111110101010010000100011110101101010100221221221222211121211122222122112111212212211112111122121221112121111222111111111111111111111", "positions_angstrom": [[2.786, 5.624, 10.419], [8.64, 5.703, 7.736], [2.218, 9.816, 9.403], [5.654, 4.928, 6.927], [6.681, 10.021, 9.036], [5.334, 0.32, 8.73], [10.441, 8.013, 12.475], [2.423, 6.27, 11.879], [1.672, 4.846, 9.501], [6.353, 4.644, 8.373], [8.553, 8.902, 7.618], [1.736, 2.749, 14.809], [1.719, 0.686, 8.717], [8.742, 4.608, 12.781], [6.908, 6.072, 11.602], [9.587, 0.184, 11.604], [4.524, 0.833, 10.048], [2.604, 1.806, 11.75], [2.967, 1.622, 6.148], [2.766, 3.223, 5.837], [8.082, 9.222, 9.116], [2.188, 3.916, 8.206], [7.793, 7.863, 9.934], [1.184, 2.347, 11.093], [8.873, 7.211, 5.589], [7.969, 4.474, 8.583], [9.904, 9.843, 5.577], [2.728, 4.519, 6.791], [10.382, 1.634, 11.732], [0.227, 0.651, 6.118], [0.451, 7.987, 6.959], [4.494, 1.259, 5.655], [6.443, 3.583, 11.862], [9.023, 10.188, 10.127], [8.319, 4.393, 10.147], [3.412, 8.822, 8.865], [1.183, 1.792, 9.632], [6.107, 8.446, 11.989], [8.563, 2.838, 6.195], [7.156, 9.778, 17.788], [8.208, 5.837, 6.166], [5.112, 1.428, 12.494], [2.876, 1.287, 7.742], [8.48, 0.333, 12.774], [8.455, 3.114, 7.809], [5.592, 3.574, 6.061], [0.988, 7.061, 11.677], [9.53, 8.482, 6.405], [0.432, 0.506, 7.734], [6.58, 5.996, 6.118], [1.726, 0.815, 5.456], [4.313, 8.268, 10.074], [4.114, 5.325, 7.052], [0.811, 6.047, 8.745], [7.326, 1.817, 5.78], [7.418, 7.582, 11.488], [3.639, 7.255, 12.353], [3.948, 0.863, 11.56], [4.497, 8.441, 11.665], [1.43, 6.865, 7.493], [5.789, 2.761, 13.078], [1.761, 5.754, 6.342], [7.649, 4.642, 11.616], [0.992, 3.926, 10.705], [8.563, 4.352, 5.51], [3.769, 9.838, 12.1], [5.712, 1.647, 7.894], [4.417, 9.706, 7.952], [5.797, 2.002, 6.323], [8.827, 7.743, 12.309], [2.737, 7.598, 8.123], [9.898, 2.016, 5.814], [8.494, 2.831, 21.541], [9.967, 9.83, 22.926], [7.113, 8.071, 19.707], [9.969, 2.83, 22.926], [2.13, 8.08, 21.823], [7.344, 2.851, 17.762], [0.763, 4.578, 23.294], [3.243, 6.33, 21.538], [9.589, 2.567, 14.434], [5.964, 6.332, 21.344], [8.822, 1.081, 23.354], [3.571, 4.58, 23.352], [8.492, 6.333, 21.542], [10.116, 2.262, 17.197], [5.867, 2.859, 19.193], [3.149, 8.051, 18.04], [0.762, 8.081, 23.296], [8.261, 4.692, 15.796], [5.963, 9.83, 21.345], [5.754, 9.786, 19.251], [4.26, 6.4, 17.723], [0.42, 6.244, 19.235], [0.717, 2.829, 21.338], [6.011, 1.08, 23.301], [3.245, 2.83, 21.538], [8.823, 8.082, 23.355], [4.717, 2.829, 22.928], [4.676, 1.148, 19.49], [7.38, 1.081, 21.83], [3.57, 1.081, 23.351], [4.296, 9.75, 17.792], [0.337, 7.837, 14.038], [7.382, 4.581, 21.828], [9.828, 8.08, 19.439], [5.7, 6.327, 19.248], [0.446, 9.866, 19.269], [0.714, 9.829, 21.339], [7.093, 4.616, 19.648], [0.715, 6.331, 21.339], [8.824, 4.583, 23.354], [3.718, 2.712, 15.488], [7.378, 8.082, 21.831], [2.132, 4.578, 21.823], [4.595, 4.497, 19.333], [3.102, 4.681, 17.95], [3.256, 1.063, 18.121], [1.687, 6.288, 17.648], [4.714, 9.83, 22.929], [1.854, 8.082, 19.617], [2.082, 2.809, 17.799], [1.838, 4.637, 19.651], [8.256, 4.75, 17.698], [2.131, 1.081, 21.822], [9.968, 6.331, 22.926], [1.881, 1.059, 19.707], [6.012, 4.58, 23.298], [9.809, 1.106, 19.452], [4.715, 6.329, 22.928], [5.966, 2.829, 21.344], [8.367, 8.076, 18.007], [9.659, 6.392, 17.575], [4.545, 2.745, 17.379], [3.57, 8.08, 23.35], [1.799, 10.041, 17.746], [0.762, 1.081, 23.294], [7.083, 6.433, 17.75], [4.595, 8.055, 19.561], [7.142, 1.08, 19.65], [0.53, 2.751, 19.119], [3.242, 9.83, 21.539], [8.491, 9.831, 21.542], [6.01, 8.08, 23.303], [8.344, 0.562, 15.694], [2.013, 9.988, 15.939], [2.279, 5.167, 13.028], [6.876, 2.367, 14.172], [3.003, 4.601, 15.875], [4.602, 3.452, 13.946], [0.3, 1.999, 15.551], [9.681, 9.848, 17.62], [0.367, 6.998, 15.814], [9.847, 4.412, 19.064], [8.366, 1.069, 17.901], [0.514, 0.188, 15.334], [3.193, 0.786, 15.927], [2.104, 8.244, 16.048], [9.528, 9.825, 15.809], [0.25, 5.134, 14.962], [9.173, 4.293, 14.402], [9.139, 8.145, 15.929], [8.264, 1.396, 14.125], [0.183, 9.552, 12.032], [1.833, 4.507, 14.502]]}, "run_times": ["melt and quench of 2 cells with the learned potential PET-MAD, 64 runs (165 atoms): 2,112 to 6,407 s each on 4 vCPUs (AMD EPYC, Intel Xeon).", "r²SCAN relaxation, 128 runs (165 atoms): 99 to 1,020 s each on 16 vCPUs (AMD EPYC, Intel Xeon).", "HSE06 single point, 3 runs (165 atoms): 383 to 416 s each on 16 vCPUs (AMD EPYC)."]}